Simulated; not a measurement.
{"formula": "Hf2CoPt9", "space_group": "P4/mmm", "property": "relaxed structure and formation energy", "method": {"name": "r²SCAN", "program": "our DFT code", "known_error": "On magnetic metals in our tests, it missed measured formation enthalpies by 0.08 eV per atom and volumes by 2% on average. Its competing phases and elements may have used any of our builds. Put on one zero, their energies agreed within 0.13 meV per atom in nine of ten, but about one magnetic run in fifty ended in another state."}, "notes": ["A learned potential took the relaxation's first steps, and DFT finished it. No distortion of lower symmetry was looked for, except any that an order of spins or orbitals brings, so the crystal may be unstable against one.", "The values with spin–orbit coupling rest on a further run, with no atom moved and the spins started along c. All the others leave it out. In our tests on six compounds, our DFT code and VASP differed by 0.01 eV per atom on average in the coupling's effect on the formation energy.", "The hull is built from a list of measured and predicted phases of these elements, in the same method. Most of those were relaxed by a learned potential and then loosely by DFT, which in a few left the potential's cell as it was.", "In our tests the cohesive energies of 22 transition metals missed by 0.4 eV per atom on average, and a compound carries its elements' errors in proportion.", "The states at the Fermi level are averaged over about 0.1 eV.", "A label such as Pt1 counts that element's sites, in the structure's order.", "The formation energy is relative to hcp Hf, ferromagnetic fcc Co (lower in r²SCAN than its usual form) and fcc Pt.", "Our list of phases has no other structure of this formula, so none was compared.", "r²SCAN puts the magnetic metals Cr, Fe and Co too low in energy beside many of their compounds, so one that has been made can seem unstable, most of all where that element is among its competing phases. In our tests, the formation energies of CoSb, Co₂P, Zr₂Co, HfCo₂, FeGe, FeSi and Cr₃Si lay about 0.1 to 0.2 eV per atom above measured ones, but those of Pt's alloys with Cr or Fe (CrPt₃, FePt, FePt₃ and Fe₃Pt) lay about as far below.", "r²SCAN can give a metal moments that are too large, or that the real one lacks, and can choose the wrong order."], "caution": "Some of these results are doubtful; see the notes after them.", "values": {"formation_energy_eV_per_atom": -0.809, "energy_above_hull_meV_per_atom": 3, "cohesive_energy_eV_per_atom": 6.52, "band_gap_eV": 0.0, "states_at_fermi_level_per_eV_per_atom": 0.54, "unenhanced_sommerfeld_coefficient_mJ_per_K2_per_mol_of_atoms": 1.28, "density_g_per_cm3": 19.28, "volume_Å3_per_atom": 15.59, "magnetic_order": "antiferromagnetic", "kind_of_order_is_decided_in_this_method": true, "net_moment_μB_per_formula_unit": 0.0, "formation_energy_with_spin_orbit_eV_per_atom": -0.785, "band_gap_with_spin_orbit_eV": 0.0, "states_at_fermi_level_with_spin_orbit_per_eV_per_atom": 0.55, "dimensions_of_bonding": 3, "is_polar": false, "nearest_neighbours_Å": {"Co–Pt": 2.76, "Pt–Pt": 2.76, "Hf–Pt": 2.78}, "neighbours": {"Hf": "12 Pt (4 at 2.78, 4 at 2.81 and 4 at 2.86 Å) [cuboctahedron]", "Co": "12 Pt (8 at 2.76 and 4 at 2.81 Å) [cuboctahedron]", "Pt1": "8 Pt at 2.76 Å and 4 Co at 2.81 Å [cuboctahedron]", "Pt2": "8 Pt (4 at 2.81 and 4 at 2.82 Å) and 4 Hf at 2.86 Å [cuboctahedron]", "Pt3": "4 Hf at 2.81 Å and 8 Pt (4 at 2.82 and 4 at 2.83 Å) [cuboctahedron]", "Pt4": "2 Co at 2.76 Å, 8 Pt (2 at 2.76, 4 at 2.81 and 2 at 2.83 Å) and 2 Hf at 2.78 Å [cuboctahedron]"}, "shortest_distances_of_other_pairs_Å": {"Hf–Co": 3.87, "Hf–Hf": 3.97, "Co–Co": 3.97}, "lowest_mixture_of_other_formulas": [{"formula": "HfPt3", "space_group": "P6_3/mmc", "share_of_atoms": 0.6, "formation_energy_eV_per_atom": -1.15, "structure_is_from": "the Materials Project"}, {"formula": "CoPt2", "space_group": "I4/mmm", "share_of_atoms": 0.25, "formation_energy_eV_per_atom": -0.152, "structure_is_from": "Alexandria"}, {"formula": "HfPt8", "space_group": "I4/mmm", "share_of_atoms": 0.15, "formation_energy_eV_per_atom": -0.561, "structure_is_by_analogy": true}], "energy_above_that_mixture_meV_per_atom": 3}, "structure": {"cell": {"a": 3.972, "c": 11.854}, "sites": [["Hf", "2g", 0, 0, 0.3264], ["Co", "1a", 0, 0, 0], ["Pt", "1c", 0.5, 0.5, 0], ["Pt", "2e", 0, 0.5, 0.5], ["Pt", "2h", 0.5, 0.5, 0.3314], ["Pt", "4i", 0, 0.5, 0.1618]], "relaxed_in": "r²SCAN", "before_relaxation": {"source": "a calculated one from the Alexandria database", "space_group": "P4/mmm", "cell": {"a": 3.989, "c": 11.961}, "sites": [["Hf", "2g", 0, 0, 0.3269], ["Co", "1a", 0, 0, 0], ["Pt", "1c", 0.5, 0.5, 0], ["Pt", "2e", 0, 0.5, 0.5], ["Pt", "2h", 0.5, 0.5, 0.3311], ["Pt", "4i", 0, 0.5, 0.1612]]}}, "notes_on_the_results": {"notes": ["In its magnetic order, a distortion shifts atoms by up to 0.02 Å, which is averaged out in the structure that is given."]}, "run_times": {"relaxation_and_ground_state": ["The learned potential PET-OMat, first guess at the structure, which DFT may not use (12 atoms): 10 s on 4 vCPUs (AMD EPYC).", "Our DFT code, r²SCAN single point, 3 runs (12 atoms): from 22 s (50 k-points, spin-polarised) to 45 s (256 k-points, spin-polarised, light settings) on 4 vCPUs (Intel Xeon), summing to 1.7 min.", "Our DFT code, r²SCAN single point, 8 runs (spin-polarised): from 25 s (12 atoms, 486 k-points) to 80 s (24 atoms, 270 k-points) on 16 vCPUs, summing to 5.4 min.", "Our DFT code, r²SCAN relaxation, 2 runs (spin-polarised): 18 s (12 atoms, 196 k-points, 5 steps) and 40 s (24 atoms, 120 k-points, 4 steps) on 16 vCPUs.", "Our DFT code, r²SCAN single point with band energies (24 atoms, 270 k-points, bands at 126 k-points, spin-polarised): 2.4 min on 16 vCPUs (AMD EPYC).", "Our DFT code, r²SCAN single point with density of states (24 atoms, 48 k-points, 384-point k-mesh for the density of states, spin-polarised): 32 s on 16 vCPUs (AMD EPYC).", "Our DFT code, r²SCAN+SOC single point with density of states (24 atoms, 48 k-points, 384-point k-mesh for the density of states): 2.4 min on 16 vCPUs (AMD EPYC).", "Together these used 3.3 vCPU-hours."]}}